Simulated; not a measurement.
{"formula": "Y3RhAu", "space_group": "P2_1/c", "property": "relaxed structure and formation energy", "method": {"name": "r²SCAN", "program": "our DFT code", "known_error": "On alloys and other crystals with few anions or none in our tests, it missed measured formation enthalpies by 0.05 eV per atom and volumes by 1.5% on average. Its competing phases and elements may have used any of our builds. Put on one zero, their energies agreed within 0.13 meV per atom in nine of ten, but about one magnetic run in fifty ended in another state."}, "notes": ["The values with spin–orbit coupling rest on a further run, with no atom moved. All the others leave it out. In our tests on six compounds, our DFT code and VASP differed by 0.01 eV per atom on average in the coupling's effect on the formation energy.", "The hull is built from a list of measured and predicted phases of these elements, in the same method. Most of those were relaxed by a learned potential and then loosely by DFT, which in a few left the potential's cell as it was.", "In our tests the cohesive energies of 22 transition metals missed by 0.4 eV per atom on average, and a compound carries its elements' errors in proportion.", "The states at the Fermi level are averaged over about 0.1 eV.", "A label such as Y1 counts that element's sites, in the structure's order.", "The formation energy is relative to hcp Y (ferromagnetic in r²SCAN, unlike the real metal; the moments lower that metal by about 40 meV per Y atom), fcc Rh and fcc Au.", "Our list of phases has no other structure of this formula, so none was compared."], "values": {"formation_energy_eV_per_atom": -0.758, "energy_above_hull_meV_per_atom": 32, "cohesive_energy_eV_per_atom": 5.0, "band_gap_eV": 0.0, "states_at_fermi_level_per_eV_per_atom": 0.73, "unenhanced_sommerfeld_coefficient_mJ_per_K2_per_mol_of_atoms": 1.72, "density_g_per_cm3": 7.45, "volume_Å3_per_atom": 25.27, "magnetic_order": "none", "formation_energy_with_spin_orbit_eV_per_atom": -0.773, "band_gap_with_spin_orbit_eV": 0.0, "states_at_fermi_level_with_spin_orbit_per_eV_per_atom": 0.72, "dimensions_of_bonding": 3, "is_polar": false, "nearest_neighbours_Å": {"Y–Rh": 2.75, "Y–Au": 2.9}, "neighbours": {"Y1": "4 Rh at 2.77 to 3.00 Å, 1 Au at 3.16 Å and 9 Y at 3.44 to 3.83 Å", "Y2": "2 Rh at 2.89 and 3.06 Å, 3 Au (1 at 2.90, 1 at 2.96 and 1 at 3.03 Å) and 5 Y at 3.50 to 3.77 Å", "Y3": "1 Rh at 2.75 Å, 3 Au (1 at 3.04, 1 at 3.06 and 1 at 3.09 Å) and 7 Y at 3.59 to 3.91 Å [1 more Au at 3.78 Å]", "Rh": "7 Y at 2.75 to 3.06 Å and 1 Rh at 2.90 Å", "Au": "7 Y at 2.90 to 3.16 Å and 1 Au at 3.13 Å"}, "lowest_mixture_of_other_formulas": [{"formula": "Y5Rh3", "space_group": "P4/ncc", "share_of_atoms": 0.533, "formation_energy_eV_per_atom": -0.737, "structure_is_by_analogy": true}, {"formula": "YAu", "space_group": "Cmcm", "share_of_atoms": 0.267, "formation_energy_eV_per_atom": -0.957, "structure_is_from": "the Materials Project"}, {"formula": "Y2Au", "space_group": "Pnma", "share_of_atoms": 0.2, "formation_energy_eV_per_atom": -0.709, "structure_is_from": "the Materials Project"}], "energy_above_that_mixture_meV_per_atom": 32}, "structure": {"cell": {"a": 8.781, "b": 7.23, "c": 8.227, "beta": 104.59}, "sites": [["Y", "4e", 0.0445, 0.006, 0.2157], ["Y", "4e", 0.277, 0.6495, 0.1018], ["Y", "4e", 0.3467, 0.1824, 0.989], ["Rh", "4e", 0.0606, 0.1875, 0.519], ["Au", "4e", 0.4138, 0.5402, 0.8127]], "relaxed_in": "r²SCAN", "before_relaxation": {"source": "a calculated one from the Alexandria database", "space_group": "P2_1/c", "cell": {"a": 8.821, "b": 7.256, "c": 8.252, "beta": 104.61}, "sites": [["Y", "4e", 0.044, 0.0041, 0.2146], ["Y", "4e", 0.2747, 0.6479, 0.1005], ["Y", "4e", 0.3473, 0.1806, 0.9832], ["Rh", "4e", 0.0633, 0.1871, 0.521], ["Au", "4e", 0.4152, 0.5412, 0.8106]]}}, "notes_on_the_results": {"notes": ["DFT reaches this structure both by itself and after a learned potential has taken the relaxation's first steps. No distortion of lower symmetry was looked for, except any that an order of spins or orbitals brings, so the crystal may be unstable against one.", "No lower state came from starting with parallel or opposed spins."]}, "run_times": {"relaxation_and_ground_state": ["The learned potential PET-MAD, first guess at the structure, which DFT may not use (20 atoms): 21 s on 4 vCPUs (AMD EPYC).", "Our DFT code, r²SCAN single point, 2 runs (20 atoms, 24 k-points, spin-polarised): 57 to 62 s each on 4 vCPUs (Intel Xeon).", "Our DFT code, r²SCAN single point, 10 runs (20 atoms): from 21 s (72 k-points, light settings) to 65 s (200 k-points) on 16 vCPUs, summing to 6.9 min.", "Our DFT code, r²SCAN relaxation, 2 runs (20 atoms): 18 s (36 k-points, 5 steps) and 52 s (80 k-points, 7 steps) on 16 vCPUs (Intel Xeon).", "Our DFT code, r²SCAN single point with band energies (20 atoms, 90 k-points, bands at 160 k-points): 1.8 min on 16 vCPUs (Intel Xeon).", "Our DFT code, r²SCAN single point with density of states (20 atoms, 36 k-points, 288-point k-mesh for the density of states): 35 s on 16 vCPUs (Intel Xeon).", "Our DFT code, r²SCAN+SOC single point with density of states (20 atoms, 36 k-points, 288-point k-mesh for the density of states): 2.5 min on 16 vCPUs (Intel Xeon).", "Together these used 3.6 vCPU-hours."]}}